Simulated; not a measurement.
{"formula": "Sc3Pt4Al7", "space_group": "C2/m", "property": "relaxed structure and formation energy", "method": {"name": "r²SCAN", "program": "dft", "known_error": "On alloys and other crystals with few anions or none in our tests, it missed measured formation enthalpies by 0.05 eV per atom and volumes by 1.5% on average. Its competing phases and elements may have used any of our builds. Put on one zero, their energies agreed within 0.13 meV per atom in nine of ten, but about one magnetic run in fifty ended in another state."}, "notes": ["A learned potential took the relaxation's first steps, and DFT finished it. No distortion of lower symmetry was looked for, except any that an order of spins or orbitals brings, so the crystal may be unstable against one.", "The values with spin–orbit coupling rest on a further run, with no atom moved. All the others leave it out.", "The hull is built from a list of measured and predicted phases of these elements, in the same method. Most of those were relaxed by a learned potential and then loosely by DFT, which in a few left the potential's cell as it was.", "In our tests the cohesive energies of 22 transition metals missed by 0.4 eV per atom on average, and a compound carries its elements' errors in proportion.", "The states at the Fermi level are averaged over about 0.1 eV.", "A label such as Sc1 counts that element's sites, in the structure's order.", "The formation energy is relative to hcp Sc (ferromagnetic in r²SCAN, unlike the real metal; the moments lower that metal by about 40 meV per Sc atom), fcc Pt and fcc Al.", "Our list of phases has no other structure of this formula, so none was compared."], "values": {"formation_energy_eV_per_atom": -1.026, "energy_above_hull_meV_per_atom": 56, "cohesive_energy_eV_per_atom": 5.31, "band_gap_eV": 0.0, "states_at_fermi_level_per_eV_per_atom": 0.44, "unenhanced_sommerfeld_coefficient_mJ_per_K2_per_mol_of_atoms": 1.04, "density_g_per_cm3": 7.71, "volume_Å3_per_atom": 16.98, "magnetic_order": "none", "formation_energy_with_spin_orbit_eV_per_atom": -1.02, "band_gap_with_spin_orbit_eV": 0.0, "states_at_fermi_level_with_spin_orbit_per_eV_per_atom": 0.44, "dimensions_of_bonding": 3, "is_polar": false, "nearest_neighbours_Å": {"Pt–Al": 2.51, "Sc–Pt": 2.86}, "neighbours": {"Sc1": "6 Pt (2 at 2.86 and 4 at 3.11 Å) and 10 Al (2 at 3.15, 4 at 3.37 and 4 at 3.44 Å)", "Sc2": "4 Pt (2 at 2.90 and 2 at 3.07 Å) and 10 Al at 2.95 to 3.20 Å", "Pt1": "6 Al at 2.53 to 2.56 Å and 3 Sc (1 at 2.86 and 2 at 3.07 Å)", "Pt2": "5 Al (2 at 2.51, 2 at 2.52 and 1 at 2.55 Å) and 4 Sc (2 at 2.90 and 2 at 3.11 Å)", "Al1": "2 Pt at 2.54 Å (180° apart), 6 Al at 2.82 Å and 4 Sc at 3.20 Å", "Al2": "3 Pt (2 at 2.52 and 1 at 2.55 Å), 3 Al (2 at 2.77 and 1 at 2.82 Å) and 4 Sc (1 at 3.05, 2 at 3.10 and 1 at 3.15 Å)", "Al3": "4 Pt (1 at 2.51, 2 at 2.53 and 1 at 2.55 Å), 1 Al at 2.70 Å and 5 Sc (2 at 2.95, 1 at 3.13 and 2 at 3.37 Å) [2 more Al at 3.13 Å]", "Al4": "3 Pt (1 at 2.51 and 2 at 2.56 Å), 5 Al (1 at 2.70, 2 at 2.77 and 2 at 2.82 Å) and 4 Sc (1 at 3.05, 1 at 3.09 and 2 at 3.44 Å)"}, "shortest_distances_of_other_pairs_Å": {"Sc–Sc": 3.73, "Pt–Pt": 3.96}, "lowest_mixture_of_other_formulas": [{"formula": "Sc4Pt9Al24", "space_group": "P-1", "share_of_atoms": 0.529, "formation_energy_eV_per_atom": -0.949, "structure_is_by_analogy": true}, {"formula": "ScPtAl", "space_group": "Pnma", "share_of_atoms": 0.471, "formation_energy_eV_per_atom": -1.232, "structure_is_by_analogy": true}], "energy_above_that_mixture_meV_per_atom": 56}, "structure": {"cell": {"a": 15.106, "b": 4.187, "c": 9.248, "beta": 125.61}, "sites": [["Sc", "2a", 0, 0, 0], ["Sc", "4i", 0.3037, 0, 0.2995], ["Pt", "4i", 0.113, 0, 0.8372], ["Pt", "4i", 0.337, 0, 0.7228], ["Al", "2c", 0, 0, 0.5], ["Al", "4i", 0.1534, 0, 0.4191], ["Al", "4i", 0.3162, 0, 0.9733], ["Al", "4i", 0.494, 0, 0.6991]], "relaxed_in": "r²SCAN", "before_relaxation": {"source": "a calculated one from the Alexandria database", "space_group": "C2/m", "cell": {"a": 15.235, "b": 4.195, "c": 9.292, "beta": 125.6}, "sites": [["Sc", "2a", 0, 0, 0], ["Sc", "4i", 0.3043, 0, 0.3002], ["Pt", "4i", 0.1139, 0, 0.8376], ["Pt", "4i", 0.3378, 0, 0.7237], ["Al", "2c", 0, 0, 0.5], ["Al", "4i", 0.1541, 0, 0.4213], ["Al", "4i", 0.3163, 0, 0.9724], ["Al", "4i", 0.4939, 0, 0.699]]}}, "notes_on_the_results": {"notes": ["The relaxed crystal is itself among the listed phases, one from Alexandria.", "No lower state came from starting with parallel or opposed spins."]}, "run_times": {"relaxation_and_ground_state": ["The learned potential PET-MAD, first guess at the structure, which DFT may not use (14 atoms): 16 s on 4 vCPUs (AMD EPYC).", "r²SCAN single point, 4 runs (14 atoms): from 14 s (135 k-points, light settings) to 20 s (48 k-points, spin-polarised) on 4 vCPUs, summing to 63 s.", "r²SCAN single point, 10 runs: from 4 s (14 atoms, 180 k-points, light settings) to 29 s (28 atoms, 90 k-points, spin-polarised, light settings) on 16 vCPUs (AMD EPYC), summing to 2.2 min.", "r²SCAN relaxation (14 atoms, 160 k-points, 5 steps): 15 s on 16 vCPUs (AMD EPYC).", "r²SCAN single point with band energies (14 atoms, 225 k-points, bands at 309 k-points): 16 s on 16 vCPUs (AMD EPYC).", "r²SCAN single point with density of states (14 atoms, 108 k-points, 864-point k-mesh for the density of states): 12 s on 16 vCPUs (AMD EPYC).", "r²SCAN+SOC single point with density of states (14 atoms, 108 k-points, 864-point k-mesh for the density of states): 46 s on 16 vCPUs (AMD EPYC).", "Together these used 64 vCPU-minutes."]}}